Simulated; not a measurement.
{"material": "A free film of α (corundum, R-3c) Al2O3 with (01-12) faces, 8 layers of cations thick, at +2% biaxial strain, bare", "series": ["A free film of α (corundum, R-3c) Al2O3 with (01-12) faces, 8 layers of cations thick, bare. What changes is the strain."], "method": "Plane-wave PAW DFT in VASP 6.6.1, with static nuclei and a 600 eV cutoff, on a neutral periodic film of Al16O24 with 14 Å of vacuum and a dipole correction. It was cut from the crystal's r²SCAN+rVV10 structure (indexed on a cell of 4.750, 4.750 and 12.963 Å at 90.0°, 90.0° and 120.0°), with a face of 4.845 × 5.220 Å at 90.0°. Energies are on a 3×3 k-mesh. Levels are on a 4×4 one with Γ, which can miss a band's edge, and so are HSE06's energies, as differences from r²SCAN+rVV10's. One-shot HSE06 is HSE06's energy and levels on r²SCAN+rVV10's orbitals, without self-consistency. There is no vibrational energy, substrate or electrode. The learned potential PET-MAD, with an electrostatic term of ours, relaxed 309 arrangements of a face on 2 cuts of the crystal, with the inside held, and then 22 whole films. It also relaxed 1 start made from the forms that like films take at another thickness or strain, in a smaller cell or in a like compound. With steps from PET-MAD, r²SCAN+rVV10 relaxed 1 structure. No larger cell was searched, and no other phase unless this film or a like one fell into it. Every atom was free, with no symmetry. The other functionals' values are single points on that structure and on its crystal's. By our own marks, a film keeps its phase if at most a twentieth of its middle layers' bonds break, as few are new, and as vectors they lie within 0.35 Å of the crystal's on average. A bond that moves by over 1.2 Å counts as broken.", "known_errors": ["r²SCAN+rVV10's bare surface energies, as means over Wulff shapes, against 17 measured on oxides, nearly all by calorimetry on powders: 28% off on average (our mark is 25%), and 7 are too large in size; the changes between them are 79% off (mark 50%), and 37 of 49 go the right way. This missed our marks. The measurements disagree too: monoclinic ZrO2 has 3.45 J/m² by its heat of solution (Radha et al., 2009), and 1.93 by that of adsorbing water (Drazin and Castro, 2015).", "r²SCAN+rVV10's shifts of the outer atoms, against 18 from diffraction on TiO2, Al2O3, MgO and ZnO: 64% off on average (our mark is 40%), and 12 are too large in size; 16 of 18 have the right sign. This missed our marks.", "The crystals' ionisation energies in HSE06, one-shot or self-consistent, against 9 from photoemission on oxides and GaN: 7% off on average (our mark is 10%), and 3 are too large in size; the changes between them are 71% off (mark 50%), and 24 of 27 go the right way. This missed our marks.", "A search with twice the effort, from another seed, found a lower form, by over 0.02 J/m², in 0 of 40 bare films that keep their phase. The largest gain was 0.00 J/m², or 0% of their mean surface energy.", "The records give the forms so found, but a film with no such start may have missed as much.", "In PBEsol, Quantum ESPRESSO's energies for each area differ from VASP's by 1.1% on average, in 82 of our bare films.", "On average over the 27 of our bare Al2O3 films that had both, one-shot HSE06 differs from self-consistent HSE06 by 0.2% in the energy for each area, +0.06 eV (+0.8%) in the ionisation energy and -0.01 eV (-0.2%) in the gap."], "thickness_at_the_crystal's_density_nm": 1.37, "r²SCAN+rVV10_phase": "Of the 64 bonds that its middle has as cut, it has broken 0, and it has made 0 new. As vectors they lie 0.05 Å from the crystal's. The coordination there is 5.7. So it keeps its phase.", "energies": {"about": "The film's energy over that of its crystal under the same strain, for the area of its two faces, so it's their mean.", "surface_energy_J_per_m2": {"r²SCAN+rVV10": 2.134, "r²SCAN": 1.907, "PBEsol": 1.792, "LDA": 1.988, "one-shot HSE06": 1.761, "spread_as_percent_of_the_main_value": 17}, "the_compound's_usual_phase": "α (corundum, R-3c)", "the_film's_energy_over_that_phase's_crystal_meV_per_cation": {"r²SCAN+rVV10": 446.1, "r²SCAN": 397.5, "PBEsol": 365.2, "LDA": 423.0, "one-shot HSE06": 369.1}, "its_own_crystal's_part_of_that_meV_per_cation": {"r²SCAN+rVV10": 25.0, "r²SCAN": 21.2, "PBEsol": 11.6, "LDA": 30.8, "one-shot HSE06": 21.7}}, "r²SCAN+rVV10_stress": {"about": "The film's stress beyond its crystal's, as the mean of its two faces. It's positive where a face would shrink, and x is along the cell's first axis.", "surface_stress_N_per_m": {"xx": -0.16, "yy": 1.83, "xy": 0.0}, "the_crystal's_own_GPa": {"xx": 9.34, "yy": 8.76, "xy": 0.0}}, "levels_eV": {"the_top's_vacuum_over_the_bottom's": {"r²SCAN+rVV10": 0.0, "r²SCAN": 0.0, "PBEsol": 0.0, "LDA": 0.0}, "about_the_edges": "Against the vacuum beside each face. The film's own edges are its last filled and first empty levels, wherever in the film they lie. The crystal's edges are those of the bulk, placed by the mean potential at the middle layers' cations, so they leave out surface states and confinement.", "the_film's_own_edges": {"r²SCAN+rVV10": {"top": {"ionisation_energy": 6.63, "electron_affinity": 1.86}, "bottom": {"ionisation_energy": 6.63, "electron_affinity": 1.86}, "gap": 4.77}, "one-shot HSE06": {"top": {"ionisation_energy": 7.51, "electron_affinity": 1.75}, "bottom": {"ionisation_energy": 7.51, "electron_affinity": 1.75}, "gap": 5.76}}, "the_crystal's_edges": {"r²SCAN+rVV10": {"top": {"ionisation_energy": 7.22, "electron_affinity": 0.41}, "bottom": {"ionisation_energy": 7.22, "electron_affinity": 0.41}, "gap": 6.81}, "one-shot HSE06": {"top": {"ionisation_energy": 8.03, "electron_affinity": 0.29}, "bottom": {"ionisation_energy": 8.03, "electron_affinity": 0.29}, "gap": 7.74}}}, "r²SCAN+rVV10_structure": {"about": "Coordinations are Hoppe's effective ones, with their weighted bond lengths. An anion's charge is Bader's, with its hydrogens'. A face's anions are those down to 1.2 Å under its outer layer of cations.", "space_group_within_0.05_A": "P2_1/c", "its_cut_leaves_two_like_faces": true, "the_crystal": {"coordination": 5.8, "bond_A": 1.913, "bader_charge_e": 2.52, "anions": ["6 O on 4 cations at 1.93 Å, -1.68 e"]}, "layers_of_cations_from_the_top": {"coordination": [4.7, 5.7, 5.7, 5.8, 5.8, 5.7, 5.7, 4.7], "bond_A": [1.866, 1.923, 1.902, 1.915, 1.915, 1.902, 1.923, 1.866], "bader_charge_e": [2.5, 2.51, 2.52, 2.52, 2.52, 2.52, 2.51, 2.5]}, "spacings_between_them_A": [1.231, 2.12, 1.352, 2.061, 1.352, 2.12, 1.231], "their_changes_from_the_crystal's_percent": [-10.1, 3.2, -1.3, 0.3, -1.3, 3.2, -10.1], "each_face's_anions_and_any_foreign_ones_inside": {"top": ["2 O on 3 cations at 1.85 Å, -1.65 e", "2 O on 4 cations at 1.96 Å, -1.68 e"], "bottom": ["2 O on 3 cations at 1.85 Å, -1.65 e", "2 O on 4 cations at 1.96 Å, -1.68 e"]}, "cell_A": [[4.845, 0.0, 0.0], [0.0, 5.22, 0.0], [0.0, 0.0, 26.3]], "fractional_positions": {"O": "0.3359 0.5928 0.7333; 0.1644 0.0928 0.7333; 0.8027 0.4813 0.6999; 0.6976 0.9813 0.6999; 0.3449 0.3408 0.6533; 0.1554 0.8408 0.6533; 0.8460 0.1844 0.6061; 0.6544 0.6844 0.6061; 0.3054 0.0509 0.5642; 0.1949 0.5509 0.5642; 0.8460 0.9188 0.5256; 0.6543 0.4188 0.5256; 0.3460 0.7522 0.4744; 0.1543 0.2522 0.4744; 0.8054 0.6200 0.4358; 0.6949 0.1200 0.4358; 0.3459 0.4866 0.3939; 0.1543 0.9866 0.3939; 0.8449 0.3302 0.3467; 0.6554 0.8302 0.3467; 0.3027 0.1896 0.3001; 0.1976 0.6896 0.3001; 0.8359 0.0781 0.2667; 0.6644 0.5781 0.2667", "Al": "0.4701 0.2688 0.7180; 0.0302 0.7688 0.7180; 0.9963 0.2020 0.6712; 0.5040 0.7020 0.6712; 0.9994 0.8303 0.5906; 0.5009 0.3303 0.5906; 0.0008 0.2704 0.5392; 0.4995 0.7704 0.5392; 0.5008 0.4006 0.4608; 0.9995 0.9006 0.4608; 0.4994 0.8407 0.4094; 0.0009 0.3407 0.4094; 0.0040 0.9690 0.3288; 0.4963 0.4690 0.3288; 0.5302 0.9021 0.2820; 0.9701 0.4021 0.2820"}}, "run_times": ["a crystal's r²SCAN+rVV10 relaxation in VASP, with steps from PET-MAD, 2 runs (10 atoms): 409 to 410 s each on 8 vCPUs (AMD EPYC, Intel Xeon).", "a search of the faces with the learned potential PET-MAD, 3 runs (40 atoms): 104 to 180 s each on 16 vCPUs (AMD EPYC).", "a film's r²SCAN+rVV10 relaxation in VASP, with steps from PET-MAD (40 atoms): 311 s on 16 vCPUs (AMD EPYC).", "relaxations with the learned potential PET-MAD, 2 runs (40 atoms): 13 to 33 s each on 8 vCPUs (AMD EPYC).", "a film's single points in VASP, in r²SCAN+rVV10, r²SCAN, PBEsol and the LDA, with Bader's charges by critic2 (40 atoms): 331 s on 16 vCPUs (AMD EPYC).", "a film's one-shot HSE06 single point in VASP, after one in r²SCAN+rVV10 (40 atoms): 509 s on 16 vCPUs (AMD EPYC).", "a crystal's single points in VASP, in r²SCAN+rVV10, r²SCAN, PBEsol and the LDA, with Bader's charges by critic2, 3 runs (10 atoms): 144 to 245 s each on 8 vCPUs (AMD EPYC, Intel Xeon).", "a crystal's one-shot HSE06 single point in VASP, after one in r²SCAN+rVV10, 2 runs (10 atoms): 186 to 214 s each on 16 vCPUs (AMD EPYC).", "a crystal's one-shot HSE06 single point in VASP, after one in r²SCAN+rVV10 (10 atoms): 212 s on 8 vCPUs (AMD EPYC)."]}